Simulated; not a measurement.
{"formula": "TeO2", "space_group": "C2", "property": "orbital make-up of the electronic states", "method": {"name": "r²SCAN, with Löwdin's projections of the states", "program": "our DFT code", "known_error": "In our tests on 61 crystals, our DFT code and VASP agreed within 0.05 eV on a centre and 1 point on a share nine times in ten, but another choice of orbitals often changes a share by 10 to 60% of itself, and typically moves a centre by 0.1 eV, or by 0.3 for an early metal's d and 0.7 for a metal's p."}, "notes": ["Our DFT code projects the states on free atoms' orbitals, made orthogonal by Löwdin's method, and our own script averages over energy, so counts and shares are approximate.", "A shell's centre is the mean energy of the middle 80% of its filled states, over all its element's atoms, and its marks are the means around their 10% and 90% points. Its count includes its share of the bonds, so a formally empty shell has one too.", "What a shell has below the lowest energy that is counted, as in the 2s bands of N, O and F, is left out, so its count can be short.", "Energies are from the valence-band top, and states are counted down to −12 eV, or −17 for Te 5s. A shell may have gaps between its marks, so its centre is a mean and needn't be a level. Weight in a distant band can pull a mark far out, and the centre too.", "The shares of the highest filled and the lowest empty state are means over any states that are degenerate with them. Those within 0.3 eV can differ, since a flatter band nearby can outweigh that state.", "The rest of the states lies in shells that aren't named, such as most elements' outer s, or in no orbital, as between the atoms.", "These states are calculated without spin–orbit coupling, which would split Te 5p.", "The remaining notes are on the crystal's structure and ground state.", "The gap in r²SCAN is typically 20 to 30% too narrow, by our tests."], "structure": {"cell": {"a": 7.683, "b": 4.657, "c": 5.363, "beta": 95.55}, "sites": [["Te", "4c", 0.1365, 0, 0.2728], ["O", "2a", 0, 0.7901, 0], ["O", "2b", 0, 0.7952, 0.5], ["O", "4c", 0.1959, 0.214, 0.6871]], "relaxed_in": "r²SCAN", "starting_structure": "a calculated one from the Alexandria database"}, "values": {"filled_shells": {"Te 5s": {"electrons_per_atom": 1.4, "centre_eV": -8.12, "lower_mark_eV": -10.9, "upper_mark_eV": -0.8}, "Te 5p": {"electrons_per_atom": 1.9, "centre_eV": -4.27, "lower_mark_eV": -6.6, "upper_mark_eV": -1.1}, "O 2p": {"electrons_per_atom": 5.0, "centre_eV": -2.66, "lower_mark_eV": -6.5, "upper_mark_eV": -0.6}}, "shares_within_0.3_eV_of_the_valence_band_top_percent": {"O 2p": 76, "Te 5s": 12, "Te 5p": 10, "the rest": 2}, "shares_within_0.3_eV_of_the_conduction_band_bottom_percent": {"Te 5p": 69, "O 2p": 18, "Te 5s": 1, "the rest": 12}, "shares_of_the_highest_filled_state_percent": {"O 2p": 77, "Te 5s": 11, "Te 5p": 10, "the rest": 2}, "shares_of_the_lowest_empty_state_percent": {"Te 5p": 71, "O 2p": 15, "Te 5s": 1, "the rest": 12}}, "ground_state": {"method": "r²SCAN", "program": "our DFT code", "energy_above_hull_meV_per_atom": 35, "magnetic_order": "none"}, "notes_on_the_results": {"notes": ["The remaining notes are on the crystal's structure and ground state.", "The crystal lies 35 meV per atom above another structure of this formula, a measured one (COD 1520934) in space group P2_12_12_1.", "Another structure of this formula, a measured one (COD 1530871) in space group P4_32_12, lies 34 meV per atom below the crystal."]}, "run_times": {"this_property": ["Our DFT code, r²SCAN single point with density of states (6 atoms, 245 k-points, 2,156-point k-mesh for the density of states): 17 s on 16 vCPUs (AMD EPYC)."]}}